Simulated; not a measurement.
{"formula": "CaMn2O4", "space_group": "Pbcm", "property": "relaxed structure and ground state", "method": {"name": "rVV10", "program": "VASP 6.6.1", "in_general": "The crystal is relaxed with density functional theory in VASP, a plane-wave PAW code, using rVV10, a nonlocal van der Waals functional, with spin. DFT starts from a learned potential's guess (PET-MAD or PET-OMat) where that lies near the starting structure, and from the starting structure too where the guess goes far. A few collinear magnetic orders are tried wherever a moment survives, and the relaxation keeps the starting symmetry unless such an order lowers it. All this is at 0 K, for perfectly ordered crystals, without zero-point energy, spin–orbit coupling or a Hubbard U. VASP gives the energies, forces and stresses, and our own optimiser moves the atoms and the cell, with the stress corrected for the finite cutoff.", "caveats": ["This functional's exchange is a GGA's, which makes a magnetic insulator's gap far too narrow, or closes it. In our test rev-vdW-DF2 gave NiCl₂ 1.0 eV, where HSE06 gave 4.2."]}, "notes": ["This functional's exchange is a GGA's, which makes a magnetic insulator's gap far too narrow, or closes it. In our test rev-vdW-DF2 gave NiCl₂ 1.0 eV, where HSE06 gave 4.2."], "structure": {"cell": {"a": 3.209, "b": 10.036, "c": 9.735}, "sites": [["Ca", "4d", 0.1728, 0.147, 0.25], ["Mn", "8e", 0.3084, 0.6142, 0.5682], ["O", "4c", 0.0793, 0.25, 0], ["O", "4d", 0.3159, 0.8161, 0.25], ["O", "8e", 0.3104, 0.5287, 0.1083]], "relaxed_in": "rVV10", "starting_structure": "a measured one from the Crystallography Open Database", "before_relaxation": {"space_group": "Pbcm", "cell": {"a": 3.149, "b": 9.98, "c": 9.66}, "sites": [["Ca", "4d", 0.185, 0.15, 0.25], ["Mn", "8e", 0.292, 0.613, 0.567], ["O", "4c", 0.099, 0.25, 0], ["O", "4d", 0.31, 0.814, 0.25], ["O", "8e", 0.295, 0.5263, 0.1085]]}}, "values": {"volume_Å3_per_atom": 11.2, "density_g_per_cm3": 4.53, "formation_energy_eV_per_atom": -2.319, "band_gap_eV": 1.54, "least_direct_gap_eV": 1.54, "magnetic_order": "antiferromagnetic", "net_spin_moment_μB_per_formula_unit": 0.0, "largest_atomic_spin_moment_μB": 3.01}, "measured": ["Measured at 280 K: a = 3.149 Å, b = 9.980 Å and c = 9.660 Å (Zouari et al., Journal of Alloys and Compounds, 2003; COD 9012372). The relaxed volume is 3.3% larger. In the measured cell, the relaxed fractional coordinates put every atom within 0.07 Å of its measured place."], "notes_on_the_results": {"notes": ["Relaxed CaMn₂O₄: space group Pbcm, 28 atoms in the primitive cell, 11.20 Å³ per atom, 4.53 g/cm³", "Neighbours: Ca has 8 O at 2.31 to 2.66 Å. Mn has 6 O (4 at 1.90 to 1.96 and 2 at 2.48 Å) [MnO₆ octahedron, uneven bonds, angles 81 to 94°]. O1 has 4 Mn (2 at 1.96 and 2 at 2.48 Å, the nearest two 101° apart) and 2 Ca at 2.66 Å. O2 has 2 Mn at 1.90 Å (137° apart) and 2 Ca at 2.31 and 2.36 Å. O3 has 3 Mn (2 at 1.92 and 1 at 2.48 Å, the nearest two 99° apart) and 2 Ca at 2.39 and 2.46 Å. The shortest Mn–Mn distance is 2.92 Å, Ca–Mn 3.19 Å and Ca–Ca 3.21 Å.", "Formation energy: −2.319 eV per atom, from fcc Ca (space group Fm-3m), antiferromagnetic γ-Mn (space group I4/mmm, not its usual form) and O₂ molecules.", "Magnetism: antiferromagnetic, with no net moment. Spins are opposed in all of the Mn–Mn pairs at 2.92 Å and in all at 3.03 Å. The pairs that O bridges at over 140° are Mn–O–Mn at 4.42 Å (167°), all parallel. The moments within atomic spheres, whose radii are about 0.4 of each atom's shortest bond and so grow with it, are Mn ±3.01 μB.", "This is the lowest state found from 25 collinear starts. On the structure relaxed from parallel spins, rougher runs with fewer k-points give the states these energies in meV per Mn, by the share of Mn–Mn pairs that are opposed: this order (all at 2.93 Å, all at 3.12 Å, all at 3.20 Å, all at 3.52 Å and none at 4.47 Å), −107; none at 2.93 Å, all at 3.12 Å, all at 3.20 Å, all at 3.52 Å and none at 4.47 Å, −87; all at 2.93 Å, all at 3.12 Å, all at 3.20 Å, none at 3.52 Å and none at 4.47 Å, −83; all at 2.93 Å, none at 3.12 Å, none at 3.20 Å, all at 3.52 Å and none at 4.47 Å, −78; all at 2.93 Å, all at 3.12 Å, none at 3.20 Å, all at 3.52 Å and all at 4.47 Å, −78; parallel, 0. With each relaxed and with the full k-points, this state lies 119 meV per Mn below parallel spins. The list leaves out further states, from −77 up.", "Band gap (rVV10): 1.54 eV, direct. That is in the zone of the magnetic cell, which is twice as large as the crystal's primitive cell and folds its bands."]}, "run_times": {"this_calculation": ["The learned potential PET-OMat, first guess at the structure, which DFT may not use (28 atoms): 10 s on 4 vCPUs (AMD EPYC).", "VASP, rVV10 single point, 29 runs (spin-polarised): from 2.7 min (28 atoms, 32 k-points, light settings) to 25 min (56 atoms, 45 k-points) on 32 vCPUs, summing to 3.9 h.", "The learned potential PET-OMat, finite-difference Hessian to precondition DFT's relaxation, 3 runs: from 12 s (28 atoms) to 23 s (56 atoms) on 4 vCPUs (Intel Xeon), summing to 55 s.", "VASP, rVV10 relaxation, 3 runs (spin-polarised, 4 steps): from 11 min (28 atoms, 20 k-points) to 46 min (56 atoms, 12 k-points) on 32 vCPUs, summing to 78 min.", "VASP, rVV10 single point with band energies (56 atoms, 45 k-points, bands at 58 k-points, spin-polarised): 2.2 h on 32 vCPUs (AMD EPYC).", "Together these used 236 vCPU-hours."]}}